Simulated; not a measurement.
{"formula": "YTiP2", "space_group": "R-3m", "property": "Bader charges", "method": {"name": "r²SCAN, with Bader's analysis of the density", "program": "our DFT code", "known_error": "In our tests on over 100 crystals, our DFT code's and VASP's mean charges of an element differed by 0.01 e in the median, and by about 0.3 e at most, in perchlorates, where our DFT code's match a calculation with all the electrons."}, "notes": ["A Bader charge is not an oxidation state: in a salt it's usually smaller, and in an alloy it also counts how the atoms share the space.", "Our own script averages the atoms' charges, and gives any maximum of the density on a bond between two like atoms of a non-metal or metalloid to those atoms.", "Electrons between the atoms, as in an electride, count as an atom's unless the density has a maximum there."], "caution": "The crystal's structure or ground state is in some doubt; see the notes after the results.", "values": {"mean_charges_e": {"Y": 1.76, "Ti": 1.59, "P": -1.67}, "mean_basin_volumes_Å3": {"Y": 14.4, "Ti": 10.2, "P": 25.3}}, "structure": {"cell": {"a": 3.75, "c": 18.511}, "sites": [["Y", "3a", 0, 0, 0], ["Ti", "3b", 0, 0, 0.5], ["P", "6c", 0, 0, 0.2398]], "relaxed_in": "r²SCAN", "starting_structure": "a calculated one from the Alexandria database"}, "ground_state": {"method": "r²SCAN", "program": "our DFT code", "energy_above_hull_meV_per_atom": 108, "magnetic_order": "antiferromagnetic", "kind_of_order_is_decided_in_this_method": false}, "notes_on_the_results": {"notes": ["The remaining notes are on the crystal's structure and ground state.", "The magnetic order is undecided, since the lowest states are too close to rank with confidence. Only some starts reach its moments, and DFT often gives such a metal moments that the real one lacks, so this one's may not be real."]}, "run_times": {"this_property": ["Our DFT code, r²SCAN single point with Bader charges (8 atoms, 1,568 k-points, spin-polarised): 20 s on 16 vCPUs (Intel Xeon)."]}}